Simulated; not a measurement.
{"formula": "Ca4GeN4", "space_group": "P-1", "property": "orbital make-up of the electronic states", "method": {"name": "r²SCAN, with Löwdin's projections of the states", "program": "our DFT code", "known_error": "In our tests on 61 crystals, our DFT code and VASP agreed within 0.05 eV on a centre and 1 point on a share nine times in ten, but another choice of orbitals often changes a share by 10 to 60% of itself, and typically moves a centre by 0.1 eV, or by 0.3 for an early metal's d and 0.7 for a metal's p."}, "notes": ["Our DFT code projects the states on free atoms' orbitals, made orthogonal by Löwdin's method, and our own script averages over energy, so counts and shares are approximate.", "A shell's centre is the mean energy of the middle 80% of its filled states, over all its element's atoms, and its marks are the means around their 10% and 90% points. Its count includes its share of the bonds, so a formally empty shell has one too.", "What a shell has below the lowest energy that is counted, as in the 2s bands of N, O and F, is left out, so its count can be short.", "Energies are from the valence-band top, and states are counted down to −12 eV, or −17 for Ge 4s. A shell may have gaps between its marks, so its centre is a mean and needn't be a level. Weight in a distant band can pull a mark far out, and the centre too.", "The shares of the highest filled and the lowest empty state are means over any states that are degenerate with them. Those within 0.3 eV can differ, since a flatter band nearby can outweigh that state.", "The empty d shell of Ca is projected on for the shares, and not for the counts.", "The d shell of Ca is wide enough to take in part of the neighbours' states, so its weight in the filled states can be too high.", "The remaining notes are on the crystal's structure and ground state.", "The gap in r²SCAN is typically 20 to 30% too narrow, by our tests."], "caution": "Some of these results are doubtful; see the notes after them.", "values": {"filled_shells": {"Ge 4s": {"electrons_per_atom": 1.0, "centre_eV": -9.75, "lower_mark_eV": -14.4, "upper_mark_eV": -5.8}, "Ge 4p": {"electrons_per_atom": 1.3, "centre_eV": -3.06, "lower_mark_eV": -3.4, "upper_mark_eV": -2.6}, "N 2p": {"electrons_per_atom": 4.7, "centre_eV": -1.38, "lower_mark_eV": -3.7, "upper_mark_eV": -0.3}}, "shares_within_0.3_eV_of_the_valence_band_top_percent": {"N 2p": 85, "Ca 3d": 11, "the rest": 4}, "shares_within_0.3_eV_of_the_conduction_band_bottom_percent": {"Ca 3d": 30, "N 2p": 8, "Ge 4p": 1, "the rest": 61}, "shares_of_the_highest_filled_state_percent": {"N 2p": 90, "Ca 3d": 6, "the rest": 4}, "shares_of_the_lowest_empty_state_percent": {"Ca 3d": 27, "N 2p": 3, "Ge 4p": 1, "Ge 4s": 1, "the rest": 68}}, "structure": {"cell": {"a": 5.884, "b": 6.026, "c": 8.759, "alpha": 71.83, "beta": 80.01, "gamma": 68.28}, "sites": [["Ca", "2i", 0.2183, 0.4362, 0.3299], ["Ca", "2i", 0.2328, 0.9558, 0.1095], ["Ca", "2i", 0.2676, 0.7813, 0.5197], ["Ca", "2i", 0.2719, 0.5088, 0.9317], ["Ge", "2i", 0.279, 0.1535, 0.7478], ["N", "2i", 0.0233, 0.2923, 0.8944], ["N", "2i", 0.1008, 0.1718, 0.5815], ["N", "2i", 0.4721, 0.3666, 0.6937], ["N", "2i", 0.4867, 0.8296, 0.855]], "relaxed_in": "r²SCAN", "starting_structure": "a calculated one from the Open Quantum Materials Database"}, "ground_state": {"method": "r²SCAN", "program": "our DFT code", "energy_above_hull_meV_per_atom": 16, "magnetic_order": "none"}, "notes_on_the_results": {"notes": ["The rest of the states lies in shells that aren't named, such as most elements' outer s, or in no orbital, as between the atoms. At the conduction-band bottom it is so large that the named shells are a poor description. Most metals' empty p shells aren't projected on, so their neighbours' counts and shares take in part of that weight.", "The remaining notes are on the crystal's structure and ground state.", "The crystal lies 16 meV per atom above another structure of this formula, one from the Materials Project in space group P2_1/c."]}, "run_times": {"this_property": ["Our DFT code, r²SCAN single point with density of states, 2 runs (18 atoms, 75 k-points, 770-point k-mesh for the density of states): 59 to 73 s each on 16 vCPUs (AMD EPYC).", "Of these, the runs added for the analysis of the shells (methods run: r²SCAN) used 16 vCPU-minutes.", "Of these, the runs added for the analysis of the band edges (methods run: r²SCAN) used 19 vCPU-minutes.", "A calculation may also rest on runs that weren't added for it."]}}